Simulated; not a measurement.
{"formula": "K2LiGaF6", "space_group": "Fm-3m", "property": "point defect", "of": {"defect": "F vacancy"}, "method": {"name": "HSE06 supercell at one k-point, with the atoms held where r²SCAN left them after a search in PBEsol, and corrected for its size", "program": "VASP 6.6.1, with our DFT code for the band gap and the permittivities, and pydefect 0.10.1 for the correction", "known_error": "Seven anion vacancies' levels were 0.5 eV from measured ones on average."}, "notes": ["Charges from +1 to −1 were calculated, in a supercell of 60 atoms whose images lie 9.7 Å apart. There, at one mean-value k-point, away from Γ, VASP relaxed seven defect structures with PBEsol, and then, with r²SCAN, the best at each charge that the defect held. A relaxation stops, often at its first step in the second functional, once it is predicted to gain under 4 meV more in the first or 8 meV in the second, and that gain is counted. One that runs out of steps may have up to 50 meV left. The size correction (after Kumagai and Oba) uses a static permittivity of 7.3.", "The remaining notes are on the crystal's structure and ground state.", "The gap of a halide in r²SCAN is typically 25 to 35% too narrow, by our tests."], "caution": "Some of these results are doubtful; see the notes after them.", "values": {"host_band_gap_eV": 9.03, "stable_charges": [1, 0, -1], "transition_levels": [{"charges": "+1/0", "above_valence_band_eV": 6.36, "below_conduction_band_eV": 2.67}, {"charges": "0/-1", "above_valence_band_eV": 6.62, "below_conduction_band_eV": 2.41}]}, "structure": {"cell": {"a": 7.926}, "sites": [["K", "8c", 0.25, 0.25, 0.25], ["Li", "4a", 0, 0, 0], ["Ga", "4b", 0.5, 0.5, 0.5], ["F", "24e", 0.2604, 0, 0]], "relaxed_in": "r²SCAN", "starting_structure": "a calculated one from the Materials Project"}, "ground_state": {"method": "r²SCAN", "program": "our DFT code", "energy_above_hull_meV_per_atom": 0, "magnetic_order": "none"}, "notes_on_the_results": {"notes": ["VASP then ran HSE06 on three of the defect's structures and on the perfect cell, with the atoms held. Those are the states that were stable in r²SCAN or might become so, and the hybrid hasn't tested any other charge. The valence-band top is the perfect cell's highest level, moved by r²SCAN's step from its k-point to the true top, and the gap of 9.0 eV is HSE06's by our DFT code.", "As the Fermi level rises through the gap, the defect's charge goes from +1 to 0, then −1. (+1/0) lies 6.36 eV above the valence-band top and 2.67 eV below the conduction-band bottom. (0/−1) lies 6.62 eV above the valence-band top and 2.41 eV below the conduction-band bottom.", "Counting from the valence-band top, the study from r²SCAN's energies, in the same gap, has (+1/0) at 6.19 eV; (0/−1) at 6.63 eV.", "At a charge of +1, its nearest Ga (at first 1.90 Å away) moves about 0.2 Å outwards, and its nearest Li (at first 2.06 Å away) moves about 0.25 Å outwards. At a charge of 0, with one unpaired electron and 54% of the atoms' spin on one Ga, its nearest Ga (at first 1.90 Å away) moves about 0.1 Å inwards, and its nearest Li (at first 2.06 Å away) moves about 0.2 Å outwards. At a charge of −1, its nearest Ga (at first 1.90 Å away) moves about 0.45 Å inwards, and its nearest Li (at first 2.06 Å away) moves about 0.15 Å outwards.", "HSE06 often makes so wide a gap too narrow, by a few tenths of an eV or, in the widest, by over 2 eV, so levels may lie further from one edge or both than is given, and one just inside the true gap may be missed."]}, "run_times": {"this_property": ["Our DFT code, r²SCAN single point (10 atoms, 4×4×4 k-mesh): 4 s on 4 vCPUs (Intel Xeon 6975P-C).", "Our DFT code, HSE06 single point (10 atoms, 4×4×4 k-mesh): 14 s on 16 vCPUs (Intel Xeon).", "Our DFT code, r²SCAN single point with band energies (10 atoms, 5×5×5 k-mesh, bands at 4 k-points): 8 s on 4 vCPUs (Intel Xeon).", "Our DFT code, r²SCAN DFPT Γ-point phonons, permittivity and Born charges with their ground state (10 atoms, 4×4×4 k-mesh, further k-points of its own for the field's response): 56 s on 4 vCPUs (Intel Xeon).", "pydefect, finite-size charge corrections, 8 runs: 2 to 4 s each on 4 vCPUs, summing to 21 s.", "Its runs, timed or not, include those on the perfect crystal, and the semilocal search for the defect's structures."]}}